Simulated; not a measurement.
{"formula": "RbSmSe2", "space_group": "R-3m", "property": "effective masses", "method": {"name": "r²SCAN+rVV10 without spin–orbit coupling or phonons, as the bare bands' conductivity masses, averaged over each edge's carriers at 300 K", "program": "Our DFT code and BoltzTraP2 26.3.1", "known_error": "We have no test with 4f electrons in the core, and in our tests against HSE06 with spin–orbit coupling, r²SCAN's mean masses were 8% off for the electrons of 12 semiconductors and 13% off for the holes of nine, which were mostly too light."}, "notes": ["A carrier's mass is the harmonic mean over directions.", "The distance to the next band is the least at one k-point, among the states within 0.1 eV of the edge.", "Real 4f levels, which are left out, can lie within the gap, and then take the place of a band edge.", "Spin–orbit coupling splits a degenerate valence top, and can make the holes' density-of-states mass lighter.", "Coordinates of k are in the reciprocal axes of the conventional cell.", "The remaining notes are on the crystal's structure and ground state.", "Sm is calculated as trivalent, with its 4f electrons held in the core, so their moment and levels are left out. Its PAW file is pslibrary's, regenerated with an added f projector that was set by agreement with VASP.", "The gap in r²SCAN+rVV10 is usually too narrow, but the 4f levels that are left out, above all Pr's and Tb's, can really lie inside a wide gap, and make the real one narrower still."], "values": {"electron_mass_mₑ": 0.52, "electron_masses_by_direction_mₑ": {"in the ab plane": 0.46, "along c": 0.7}, "electron_density_of_states_mass_mₑ": 1.3, "effective_density_of_conduction_states_at_300_K_per_cm3": 3.8e+19, "conduction_bottom_at": "zone-boundary point k = (0, 0.5, 1)", "distance_to_the_next_conduction_band_eV": 2.33, "hole_mass_mₑ": 0.72, "hole_masses_by_direction_mₑ": {"in the ab plane": 0.52, "along c": 3.2}, "hole_density_of_states_mass_mₑ": 1.4, "effective_density_of_valence_states_at_300_K_per_cm3": 4.3e+19, "valence_top_at": "Γ", "distance_to_the_next_valence_band_eV": 0.0}, "structure": {"cell": {"a": 4.277, "c": 23.718}, "sites": [["Rb", "3a", 0, 0, 0], ["Sm", "3b", 0, 0, 0.5], ["Se", "6c", 0, 0, 0.2337]], "relaxed_in": "r²SCAN+rVV10", "starting_structure": "a measured one from the Crystallography Open Database"}, "ground_state": {"method": "r²SCAN+rVV10", "program": "our DFT code", "energy_above_hull_meV_per_atom": 0, "magnetic_order_without_4f_moments": "none"}, "notes_on_the_results": {"notes": ["Two bands meet at the valence top."]}, "run_times": {"this_property": ["Our DFT code, r²SCAN+rVV10 single point with band energies, 4 runs (4 atoms, 81 k-points): from 8 s (bands at 50 k-points) to 14 s (bands at 253 k-points) on 4 vCPUs (AMD EPYC), summing to 49 s.", "Our DFT code, r²SCAN+rVV10 single point with band energies, 2 runs (4 atoms, 81 k-points, bands at 320 k-points): 7 s each on 16 vCPUs (AMD EPYC).", "BoltzTraP2, band interpolation and Boltzmann transport (4 atoms, 4 bands, 737 irreducible k-points): 31 s on 4 vCPUs (Intel Xeon).", "Together these used 9.1 vCPU-minutes."]}}